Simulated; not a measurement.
{"property": "binding energies and charge levels of a defect pair", "host": "wurtzite AlN", "formula": "AlN", "space_group": "P6_3mc", "defect": "Y on a site of Al next to a vacancy of N", "symbol": "Y_Al–v_N", "method": "The defects' values and the gaps are calculated by DFT, and not measured. The main ones are the hybrid HSE06's, with PBE0's and r²SCAN's beside them where those were obtained. The program is the DFT code, a plane-wave PAW code, at 420 eV, with one mean-value k-point in each supercell. In every functional the cell is held at r²SCAN's lattice, and the host's sites and the distances between them are r²SCAN's. At each charge r²SCAN relaxed many starts in the small cell (sites, bonds made or broken, spins and random moves), and the best of those in the main cell. HSE06 then relaxed the best few at the charges that might be stable, with further starts where a carrier might settle on one atom. PBE0, whose gap is wider, relaxed HSE06's lowest states again. Charged cells have Kumagai and Oba's correction (Phys. Rev. B 89, 195205), by our own code, with the static permittivity. Band edges are the perfect crystal's in the same functional, a hybrid's from a coarse mesh plus r²SCAN's change to a fine one, and they aren't shifted to the measured gap. As a check of the size, r²SCAN's lowest structures were relaxed again in the large cell. There is no spin–orbit coupling, dispersion term or vibrational energy. Each run's spin is collinear and fixed. Open shells with no net spin were tried only on dangling bonds in a covalent crystal, or where some moments had turned over by themselves. Holes on separate anions were mostly tried only with parallel spins, so their net spin is undecided.", "known_error": "Against 60 measured levels of pairs, most of them in Si and none a deep one in an oxide, this method's HSE06 missed by 0.09 eV on average and by at most 0.42, so close levels or spins may be in the wrong order, and 14 of the 60 came out metastable or at or beyond a band's edge. Against 18 measured binding energies HSE06 missed by 0.21 eV on average and by at most 0.74, nearly always binding too strongly. Other functionals' values weren't checked against measurements. Levels in wide-gap oxides and nitrides are probably less sure, since they move with the share of exact exchange. The large cell moved about 95% of r²SCAN's levels and bindings by 0.09 eV or less, though it tends to move a layered host's further. Searching 61 defects again, with three times the random moves, found a lower state in HSE06 for 5 of them, by 0.2 to 0.5 eV, and at 7 of 183 stable charges.", "definitions": "The two parts are nearest neighbours of their kinds of site, and an interstitial lies beside its partner or on an atom beside it. A binding energy is the separate parts' energy less the pair's, so it's positive where they attract. At a fixed charge the parts share it in the cheapest way that their counted states allow, which may leave a hole (h⁺) or an electron (e⁻) to the crystal. At a given Fermi level each has its own stable charge, and electrons come and go at that level. A neutral defect is the lowest of its neutral state and its charged ones with their carriers given to the crystal, at the band's edge or self-trapped. Each charge has the lowest sites, shape and spin that were found for it, so a level may join states on unlike sites. Levels are thermodynamic. Stable charges, structures and unlabelled values are HSE06's. A level at or just beyond an edge is of a localised state, and may lie inside the real gap, above all where HSE06's is too narrow. Another functional's values are for the same charges, from its own valence band, and may lie outside its own gap. They're left out where no such state was obtained in it, or its lowest isn't counted. A state isn't counted if a carrier has over 30% of its weight spread on the far half of the atoms, so shallow, hydrogen-like levels are missing, and such a donor or acceptor shows as charged across the gap. Nor is one in which the host breaks down at an extreme charge, by joining its anions with more holes than the parts bring or by further atoms leaving their sites, though most that have a milder charge's shape do count, as do most pairs with v_O at +2. Such states weren't searched in full. A state's energy is its cell's less the perfect cell's, with its electrons exchanged at the valence band's top and no reservoir for its atoms. Its nearest atoms are in Å from its middle. An atom's moment is the spin in its share of the cell, which can be a neighbour's dangling bond's. A small v is a vacancy.", "notes_with_values_in_HSE06_unless_they_name_another_method": ["Some of these results are doubtful; see the notes after them."], "band_gap_eV": {"HSE06": 5.6, "PBE0": 6.32, "r2SCAN": 4.88}, "binding_energies": {"at_fixed_charge": [{"reaction": "Y_Al(0) + v_N(+3) → Y_Al–v_N(+3)", "binding_eV": {"HSE06": 1.15, "PBE0": 1.14, "r2SCAN": 1.27, "r2SCAN_in_the_large_cell": 1.34}}, {"reaction": "Y_Al(0) + v_N(+2) → Y_Al–v_N(+2)", "binding_eV": {"HSE06": 1.14, "PBE0": 1.14, "r2SCAN": 1.21, "r2SCAN_in_the_large_cell": 1.25}}, {"reaction": "Y_Al(0) + v_N(+1) → Y_Al–v_N(+1)", "binding_eV": {"HSE06": 0.83, "PBE0": 0.83, "r2SCAN": 0.88, "r2SCAN_in_the_large_cell": 0.88}}, {"reaction": "Y_Al(0) + v_N(0) → Y_Al–v_N(0)", "binding_eV": {"HSE06": 1.31, "PBE0": 1.32, "r2SCAN": 1.34, "r2SCAN_in_the_large_cell": 1.33}}, {"reaction": "Y_Al(0) + v_N(-1) → Y_Al–v_N(-1)", "binding_eV": {"HSE06": 1.74, "PBE0": 1.75, "r2SCAN": 1.86, "r2SCAN_in_the_large_cell": 1.85}}, {"reaction": "Y_Al(0) + v_N(-2) → Y_Al–v_N(-2)", "binding_eV": {"HSE06": 1.96, "PBE0": 1.97, "r2SCAN": 1.87, "r2SCAN_in_the_large_cell": 1.86}}], "by_fermi_level_in_HSE06": [{"fermi_level": "the valence band's top", "reaction": "Y_Al(+1) + v_N(+3) + e⁻ → Y_Al–v_N(+3)", "binding_eV": {"HSE06": 1.03}}, {"fermi_level": "mid-gap", "reaction": "Y_Al(0) + v_N(+1) → Y_Al–v_N(+1)", "binding_eV": {"HSE06": 0.83}}, {"fermi_level": "the conduction band's bottom", "reaction": "Y_Al(0) + v_N(-2) → Y_Al–v_N(-2)", "binding_eV": {"HSE06": 1.96}}], "between_neutral_defects_in_HSE06": {"binding_eV": {"HSE06": 1.31}, "with_their_carriers_in_the_crystal": []}}, "stable_charges_in_HSE06": [3, 2, 1, 0, -1, -2], "charge_transition_levels": [{"transition": "(+3/+2)", "above_valence_band_eV": {"HSE06": 0.83, "PBE0": 1.2, "r2SCAN": 0.23, "r2SCAN_in_the_large_cell": 0.3}, "below_conduction_band_in_HSE06_eV": 4.77}, {"transition": "(+2/+1)", "above_valence_band_eV": {"HSE06": 1.24, "PBE0": 1.61, "r2SCAN": 0.75, "r2SCAN_in_the_large_cell": 0.79}, "below_conduction_band_in_HSE06_eV": 4.36}, {"transition": "(+1/0)", "above_valence_band_eV": {"HSE06": 3.76, "PBE0": 4.14, "r2SCAN": 3.15, "r2SCAN_in_the_large_cell": 3.16}, "below_conduction_band_in_HSE06_eV": 1.84}, {"transition": "(0/-1)", "above_valence_band_eV": {"HSE06": 4.36, "PBE0": 4.73, "r2SCAN": 3.75, "r2SCAN_in_the_large_cell": 3.76}, "below_conduction_band_in_HSE06_eV": 1.24}, {"transition": "(-1/-2)", "above_valence_band_eV": {"HSE06": 5.15, "PBE0": 5.53, "r2SCAN": 4.63, "r2SCAN_in_the_large_cell": 4.61}, "below_conduction_band_in_HSE06_eV": 0.45}], "levels_at_or_just_beyond_an_edge_in_HSE06": [{"transition": "(-2/-3)", "above_valence_band_eV": {"HSE06": 5.8, "PBE0": 6.18, "r2SCAN": 5.31, "r2SCAN_in_the_large_cell": 5.29}, "below_conduction_band_in_HSE06_eV": -0.2, "below_conduction_band_in_PBE0_eV": 0.14}], "parts_alone": {"Y_Al": {"stable_charges_in_HSE06": [1, 0], "charge_transition_levels": [{"transition": "(+1/0)", "above_valence_band_eV": {"HSE06": 0.12, "PBE0": 0.48, "r2SCAN": -0.23, "r2SCAN_in_the_large_cell": -0.25}, "below_conduction_band_in_HSE06_eV": 5.48}], "levels_at_or_just_beyond_an_edge_in_HSE06": [{"transition": "(0/-1)", "above_valence_band_eV": {"HSE06": 5.86, "PBE0": 6.24, "r2SCAN": 5.24, "r2SCAN_in_the_large_cell": 5.26}, "below_conduction_band_in_HSE06_eV": -0.26, "below_conduction_band_in_PBE0_eV": 0.08}]}, "v_N": {"stable_charges_in_HSE06": [3, 2, 1, 0, -1, -2], "charge_transition_levels": [{"transition": "(+3/+2)", "above_valence_band_eV": {"HSE06": 0.82, "PBE0": 1.19, "r2SCAN": 0.17, "r2SCAN_in_the_large_cell": 0.21}, "below_conduction_band_in_HSE06_eV": 4.78}, {"transition": "(+2/+1)", "above_valence_band_eV": {"HSE06": 0.93, "PBE0": 1.3, "r2SCAN": 0.42, "r2SCAN_in_the_large_cell": 0.42}, "below_conduction_band_in_HSE06_eV": 4.67}, {"transition": "(+1/0)", "above_valence_band_eV": {"HSE06": 4.24, "PBE0": 4.62, "r2SCAN": 3.6, "r2SCAN_in_the_large_cell": 3.6}, "below_conduction_band_in_HSE06_eV": 1.36}, {"transition": "(0/-1)", "above_valence_band_eV": {"HSE06": 4.78, "PBE0": 5.16, "r2SCAN": 4.28, "r2SCAN_in_the_large_cell": 4.28}, "below_conduction_band_in_HSE06_eV": 0.82}, {"transition": "(-1/-2)", "above_valence_band_eV": {"HSE06": 5.38, "PBE0": 5.76, "r2SCAN": 4.64, "r2SCAN_in_the_large_cell": 4.63}, "below_conduction_band_in_HSE06_eV": 0.22}], "levels_at_or_just_beyond_an_edge_in_HSE06": [{"transition": "(-2/-3)", "above_valence_band_eV": {"HSE06": 5.86, "PBE0": 6.25, "r2SCAN": 5.44, "r2SCAN_in_the_large_cell": 5.45}, "below_conduction_band_in_HSE06_eV": -0.26, "below_conduction_band_in_PBE0_eV": 0.08}]}}, "states": [{"method": "HSE06", "charge": 3, "stable_for_fermi_levels_eV": [0.0, 0.83], "net_spin_μB": 0, "structure": "One Y lies 0.39 Å from a 4-fold site of Al, with 4 N at 2.13 to 2.83 Å. A 4-fold site of N is empty, 1.52 Å from the Y. Of the host's other atoms, these have drawn together: Al–N from 3.08 to 2.10 Å.", "energy_eV": {"HSE06": -2928.848}, "of_which_Kumagai_Oba_correction_eV": 2.03, "nearest_atoms": ["Y 0.00 0.74 0.18", "N -1.66 2.00 -0.24", "N 1.66 2.00 -0.24", "N 0.00 1.02 2.37", "Al -1.98 -1.92 0.57", "Al 1.98 -1.92 0.57", "Al 0.00 -0.76 -2.88"]}, {"method": "HSE06", "charge": 2, "stable_for_fermi_levels_eV": [0.83, 1.24], "net_spin_μB": 1, "structure": "One Y lies 0.31 Å from a 4-fold site of Al, with 4 N at 2.14 to 2.83 Å. A 4-fold site of N is empty, 1.61 Å from the Y. Of the host's other atoms, these have drawn together: Al–N from 3.08 to 2.23 Å. Its largest moments, in μB, are 0.23 on Al, 0.23 on Al and 0.20 on Y.", "energy_eV": {"HSE06": -2928.021}, "of_which_Kumagai_Oba_correction_eV": 0.976, "nearest_atoms": ["Y 0.00 0.78 0.20", "N -1.70 1.99 -0.26", "N 1.70 1.99 -0.26", "Al -1.73 -1.85 0.47", "Al 1.73 -1.85 0.47", "N 0.00 0.99 2.39", "Al 0.00 -0.81 -2.77"], "next_state_found": {"method": "HSE06", "higher_by_eV": {"HSE06": 0.55}, "net_spin_μB": 1, "structure": "One Y lies on a 4-fold site of Al, with 3 N at 2.14 Å. A 4-fold site of N is empty, 1.75 Å from the Y. Its largest moments, in μB, are 0.19 on Y, 0.17 on Al, 0.17 on Al and 0.17 on Al."}}, {"method": "HSE06", "charge": 1, "stable_for_fermi_levels_eV": [1.24, 3.76], "net_spin_μB": 0, "structure": "One Y lies on a 4-fold site of Al, with 4 N at 2.14 to 2.85 Å. A 4-fold site of N is empty, 1.72 Å from the Y.", "energy_eV": {"HSE06": -2926.777}, "of_which_Kumagai_Oba_correction_eV": 0.295, "nearest_atoms": ["Y 0.00 0.83 0.23", "Al 1.59 -1.83 0.34", "Al -1.59 -1.83 0.35", "Al 0.00 -0.92 -2.29", "N -1.73 1.97 -0.30", "N 1.73 1.97 -0.30", "N 0.00 0.96 2.42"], "next_state_found": {"method": "HSE06", "higher_by_eV": {"HSE06": 0.29}, "net_spin_μB": 0, "structure": "One Y lies on a 4-fold site of Al, with 4 N at 2.14 to 3.07 Å. A 4-fold site of N is empty, 1.84 Å from the Y."}}, {"method": "HSE06", "charge": 0, "stable_for_fermi_levels_eV": [3.76, 4.36], "net_spin_μB": 1, "structure": "One Y lies on a 4-fold site of Al, with 4 N at 2.16 to 2.85 Å. A 4-fold site of N is empty, 1.66 Å from the Y. Its largest moments, in μB, are 0.24 on Y and 0.24 on Al.", "energy_eV": {"HSE06": -2923.019}, "of_which_Kumagai_Oba_correction_eV": 0, "nearest_atoms": ["Y -0.70 0.40 0.20", "Al 2.28 0.39 0.45", "Al 0.80 -2.18 0.44", "Al 0.73 -0.43 -2.22", "N -0.86 2.51 -0.27", "N -2.60 -0.51 -0.28", "N -0.85 0.49 2.45"], "next_state_found": {"method": "HSE06", "higher_by_eV": {"HSE06": 0.27}, "net_spin_μB": 1, "structure": "One Y lies on a 4-fold site of Al, with 3 N at 2.16 to 2.18 Å. A 4-fold site of N is empty, 1.77 Å from the Y. Its largest moments, in μB, are 0.27 on Al, 0.24 on Y and 0.11 on Al."}}, {"method": "HSE06", "charge": -1, "stable_for_fermi_levels_eV": [4.36, 5.15], "net_spin_μB": 2, "structure": "One Y lies on a 4-fold site of Al, with 4 N at 2.20 to 2.89 Å and 1 Al at 2.85 Å. A 4-fold site of N is empty, 1.67 Å from the Y. Its largest moments, in μB, are 0.48 on Y, 0.28 on Al, 0.27 on Al and 0.26 on Al.", "energy_eV": {"HSE06": -2918.662}, "of_which_Kumagai_Oba_correction_eV": 0.108, "nearest_atoms": ["Y -0.70 0.40 0.22", "Al 2.21 0.47 0.37", "Al 0.70 -2.16 0.37", "Al 0.74 -0.43 -2.10", "N -0.84 2.54 -0.30", "N -2.62 -0.54 -0.30", "N -0.86 0.49 2.47"], "next_state_found": {"method": "HSE06", "higher_by_eV": {"HSE06": 0.07}, "net_spin_μB": 0, "structure": "One Y lies 0.31 Å from a 4-fold site of Al, with 4 N at 2.18 to 2.86 Å. A 4-fold site of N is empty, 1.62 Å from the Y."}}, {"method": "HSE06", "charge": -2, "stable_for_fermi_levels_eV": [5.15, 5.6], "net_spin_μB": 1, "structure": "One Y lies on a 4-fold site of Al, with 4 N at 2.22 to 2.90 Å and 3 Al at 2.80 to 2.86 Å. A 4-fold site of N is empty, 1.65 Å from the Y. Its largest moments, in μB, are 0.26 on Y, 0.17 on Al and 0.16 on Al.", "energy_eV": {"HSE06": -2913.51}, "of_which_Kumagai_Oba_correction_eV": 0.613, "nearest_atoms": ["Y -0.70 0.40 0.20", "Al 2.14 0.41 0.43", "Al 0.72 -2.07 0.44", "Al 0.73 -0.41 -2.07", "N -2.64 -0.54 -0.29", "N -0.85 2.56 -0.28", "N -0.87 0.51 2.50"]}, {"method": "HSE06", "charge": -3, "stable_for_fermi_levels_eV": null, "net_spin_μB": 0, "structure": "One Y lies on a 4-fold site of Al, with 4 N at 2.24 to 2.91 Å and 3 Al at 2.75 to 2.82 Å. A 4-fold site of N is empty, 1.69 Å from the Y.", "energy_eV": {"HSE06": -2907.712}, "of_which_Kumagai_Oba_correction_eV": 1.505}], "search": {"charges_tried": [-5, -4, -3, -2, -1, 0, 1, 2, 3, 4, 5], "r2SCAN_relaxations_in_the_small_cell": 549, "r2SCAN_relaxations_in_the_main_cell": 36, "HSE06_relaxations": 15}, "host_crystal": {"lattice": "relaxed in r²SCAN", "primitive_cell_Å": ["3.1066 0.0000 0.0000", "-1.5533 2.6904 0.0000", "0.0000 0.0000 4.9785"], "atoms_Å": ["Al 0.0000 1.7936 0.0010", "Al 1.5533 0.8968 2.4902", "N 0.0000 1.7936 1.9008", "N 1.5533 0.8968 4.3900"], "static_permittivity_in_r2SCAN_xx_yy_zz": [7.7, 7.7, 9.1], "supercells": {"small": {"atoms": 72, "nearest_image_Å": 9.6}, "main": {"atoms": 160, "nearest_image_Å": 12.4, "matrix": [[-4, 0, 0], [1, -2, 2], [2, 5, 0]], "k_point": [0.188, 0.145, 0.25]}, "large": {"atoms": 320, "nearest_image_Å": 15.9}}}, "notes_on_the_results": {"notes_with_values_in_HSE06_unless_they_name_another_method": ["Y_Al–v_N(-1) has another spin within 0.1 eV, so its spin is undecided.", "v_N(-1) has another spin within 0.1 eV, so its spin is undecided."]}, "run_times": ["search of many r²SCAN relaxations, four at a time, in the small cell, 15 runs (71 to 72 atoms): 322 to 1,083 s each on 16 vCPUs (AMD EPYC).", "r²SCAN relaxation, in the main cell, 42 runs: 26 to 269 s each on 8 vCPUs (AMD EPYC).", "HSE06 band edges, in the primitive cell (4 atoms): 8 s on 32 vCPUs (AMD EPYC).", "r²SCAN band edges, in the primitive cell, 2 runs (4 atoms): 6 to 10 s each on 32 vCPUs (AMD EPYC).", "HSE06 relaxation, in the main cell, 16 runs: 5 to 10 s each on one H100.", "r²SCAN relaxation, in the large cell: 29 s on 32 vCPUs (AMD EPYC).", "r²SCAN relaxation, in the large cell, 7 runs: 5 to 7 s each on one H100.", "PBE0 relaxation, in the main cell, 8 runs: 4 to 7 s each on one H100.", "PBE0 band edges, in the primitive cell (4 atoms): 9 s on 32 vCPUs (AMD EPYC)."]}